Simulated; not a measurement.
{"formula": "Ta5Si3", "space_group": "I4/mcm", "property": "relaxed structure and ground state", "method": {"name": "r²SCAN-L", "program": "VASP 6.6.1", "in_general": "The crystal is relaxed with density functional theory in VASP, a plane-wave PAW code, using r²SCAN-L, a meta-GGA functional that takes the density's Laplacian in place of the orbitals' kinetic energy, with spin. DFT starts from a learned potential's guess (PET-MAD or PET-OMat) where that lies near the starting structure, and from the starting structure too where the guess goes far. A few collinear magnetic orders are tried wherever a moment survives, and the relaxation keeps the starting symmetry unless such an order lowers it. All this is at 0 K, for perfectly ordered crystals, without zero-point energy, spin–orbit coupling, a Hubbard U or long-range dispersion forces. VASP gives the energies, forces and stresses, and our own optimiser moves the atoms and the cell, with the stress corrected for the finite cutoff. With moments it converges badly in VASP at these settings. In our tests on 16 small magnets a tenth of its runs failed, and only four crystals had a result after four or more hours on 16 CPUs. Four elements that it doesn't take here converged in it to energies that seem too low by over 0.1 eV per atom, and a compound could do the same.", "caveats": ["In our tests this functional took one or more elements, which it isn't run on, to energies that seem too low by over 0.1 eV per atom. A compound could do the same."]}, "structure": {"cell": {"a": 6.535, "c": 11.896}, "sites": [["Ta", "4c", 0, 0, 0], ["Ta", "16l", 0.1646, 0.6646, 0.1503], ["Si", "4a", 0, 0, 0.25], ["Si", "8h", 0.3702, 0.8702, 0]], "relaxed_in": "r²SCAN-L", "starting_structure": "a measured one from the Crystallography Open Database", "before_relaxation": {"space_group": "I4/mcm", "cell": {"a": 6.517, "c": 11.873}, "sites": [["Ta", "4c", 0, 0, 0], ["Ta", "16l", 0.166, 0.666, 0.15], ["Si", "4a", 0, 0, 0.25], ["Si", "8h", 0.375, 0.875, 0]]}}, "values": {"volume_Å3_per_atom": 15.88, "density_g_per_cm3": 12.93, "formation_energy_eV_per_atom": -0.566, "band_gap_eV": 0.0, "magnetic_order": "none"}, "measured": ["Measured at an unlisted temperature: a = 6.517 Å and c = 11.873 Å (Planseeberichte für Pulvermetallurgie 9, 54, 1961; COD 1528331). The relaxed volume is 0.8% larger. In the measured cell, the relaxed fractional coordinates put every atom within 0.05 Å of its measured place. One Si atom's nearest Si in the measured crystal lies at 2.30 Å, and in the relaxed one those two lie 2.40 Å apart. Either the calculation or the measurement may be at fault, since published coordinates are often much less sure than the cell."], "notes_on_the_results": {"notes": ["Relaxed Ta₅Si₃: space group I4/mcm, 16 atoms in the primitive cell, 15.88 Å³ per atom, 12.93 g/cm³", "Neighbours: Ta1 has 6 Si (4 at 2.56 and 2 at 2.97 Å) and 8 Ta at 3.03 Å. Ta2 has 5 Si (1 at 2.61, 2 at 2.64 and 2 at 2.71 Å) and 10 Ta at 2.85 to 3.45 Å. Si1 has 10 Ta (8 at 2.71 and 2 at 2.97 Å). Si2 has 1 Si at 2.40 Å and 8 Ta (2 at 2.56, 2 at 2.61 and 4 at 2.64 Å).", "Formation energy: −0.566 eV per atom, from bcc Ta (space group Im-3m) and Si (space group Fd-3m).", "Magnetism: no moments. No lower state came from starting with parallel spins.", "Band gap (r²SCAN-L): none, so it is a metal. The density of states at the Fermi level, averaged over about 0.1 eV, is 0.36 per eV per atom."]}, "run_times": {"this_calculation": ["VASP, r²SCAN-L single point, 2 runs (16 atoms, light settings): 14 min (5×5×5 k-mesh) and 61 min (16 k-points, spin-polarised) on 4 vCPUs.", "VASP, r²SCAN-L single point, 2 runs (16 atoms): 5.0 min (200 k-points) and 43 min (5×5×5 k-mesh, spin-polarised, light settings) on 16 vCPUs.", "The learned potential PET-OMat, finite-difference Hessian to precondition DFT's relaxation, 2 runs (16 atoms): 7 to 10 s each on 4 vCPUs.", "VASP, r²SCAN-L relaxation, 2 runs (16 atoms, 3 steps): 6.4 min (75 k-points) and 9.4 min (200 k-points) on 16 vCPUs (AMD EPYC).", "VASP, r²SCAN-L single point with band energies (16 atoms, 200 k-points, bands at 61 k-points): 5.8 min on 16 vCPUs (AMD EPYC).", "Together these used 24 vCPU-hours."]}}